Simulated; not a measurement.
{"formula": "KScTeSe", "space_group": "R3m", "property": "phonon spectrum", "method": {"name": "harmonic phonons by finite displacements in r²SCAN+rVV10", "program": "The DFT code for the forces and phonopy 4.13 for the interpolation, with our own scripts for the force constants and sums", "known_error": "In our tests of r²SCAN on insulators without moments, the highest optical frequency at Γ, without any longitudinal shift, was typically 1.3% from the measured one (91 crystals) and the entropy at 298 K 1.2% (62), with nine in ten within about 6 and 4%, but one soft polar mode was 30% too low."}, "notes": ["The force constants are from frozen waves at 8 distinct wavevectors, on a superlattice that is at least 16 Å across.", "The LO–TO splitting is from Born charges and ε∞ found by perturbation theory with r²SCAN.", "The optical frequencies at Γ are without the shift of the longitudinal modes.", "The sums over the modes are given whether or not the crystal survives to each temperature, and leave out anharmonicity and thermal expansion.", "An instability between the calculated wavevectors could be missed, as could a weak one to a uniform strain.", "The Debye temperature is that of a Debye spectrum with the same mean frequency, and can lie far from the usual one, which rests on the sound waves.", "The dispersion's lines are in the reciprocal axes of the conventional cell, and run from Γ up to the wave that doubles the primitive cell. A point with * is interpolated, which is least sure for the lowest branches, and can make a real mode imaginary. At ζ = 0 the longitudinal modes have their shift for that direction.", "Wavevectors q are in the reciprocal axes of the conventional cell.", "The values leave out spin–orbit coupling.", "The remaining notes are on the crystal's structure and ground state.", "Without spin–orbit coupling, a narrow gap in r²SCAN+rVV10 of a compound of Sb, Te, Hg or Tl can be too wide as well as too narrow.", "With spin–orbit coupling a gap in r²SCAN+rVV10 is usually too narrow, so it needn't be nearer the real one than the gap without."], "structure": {"cell": {"a": 4.118, "c": 23.435}, "sites": [["K", "3a", 0, 0, 0], ["Sc", "3a", 0, 0, 0.4884], ["Te", "3a", 0, 0, 0.2277], ["Se", "3a", 0, 0, 0.7616]], "relaxed_in": "r²SCAN+rVV10", "starting_structure": "a calculated one from the Open Quantum Materials Database"}, "values": {"has_imaginary_modes": false, "highest_frequency_cm-1": 275, "optical_frequencies_at_gamma_cm-1": [104, 104, 115, 115, 149, 155, 171, 171, 263], "highest_longitudinal_frequency_at_gamma_cm-1": 275, "frequencies_at_zone_boundary_cm-1": {"q = (0, 0, 3/2)": [40, 40, 65, 81, 81, 122, 126, 126, 170, 170, 193, 275], "q = (0, 1/2, 1)": [69, 72, 98, 107, 122, 122, 135, 154, 154, 163, 176, 254], "q = (1/2, 0, 1/2)": [77, 88, 93, 101, 115, 129, 131, 151, 161, 165, 173, 251]}, "dispersion_cm-1": {"(ζ, 0, 0)": {"ζ = 0": [0, 0, 0, 104, 104, 115, 115, 149, 155, 171, 253, 263], "ζ = 3/8*": [72, 78, 91, 97, 113, 129, 131, 149, 161, 164, 185, 254], "ζ = 3/4": [47, 50, 76, 105, 119, 121, 133, 143, 157, 168, 216, 243], "ζ = 9/8*": [41, 48, 61, 83, 99, 124, 127, 131, 168, 168, 221, 261], "ζ = 3/2": [69, 72, 98, 107, 122, 122, 135, 154, 154, 163, 176, 254]}, "(ζ, ζ, 0)": {"ζ = 0": [0, 0, 0, 104, 104, 115, 115, 149, 155, 171, 253, 263], "ζ = 1/6*": [53, 73, 90, 100, 107, 120, 129, 150, 155, 171, 217, 242], "ζ = 1/4": [72, 86, 91, 117, 119, 125, 141, 145, 152, 175, 199, 229], "ζ = 1/3*": [86, 91, 96, 108, 125, 131, 143, 148, 154, 172, 207, 215], "ζ = 1/2": [69, 72, 98, 107, 122, 122, 135, 154, 154, 163, 176, 254]}, "(0, 0, ζ)": {"ζ = 0": [0, 0, 0, 104, 104, 115, 115, 150, 171, 171, 184, 275], "ζ = 3/8*": [14, 14, 22, 99, 99, 118, 118, 146, 171, 171, 186, 275], "ζ = 3/4*": [26, 26, 42, 92, 92, 122, 122, 137, 170, 170, 189, 275], "ζ = 9/8*": [36, 36, 58, 85, 85, 125, 125, 127, 170, 170, 192, 275], "ζ = 3/2": [40, 40, 65, 81, 81, 122, 126, 126, 170, 170, 193, 275]}}, "density_of_states": {"bin_width_cm-1": 20, "percent_of_modes": [0, 1, 4, 9, 14, 13, 15, 16, 11, 3, 3, 4, 5, 0]}, "mean_frequency_cm-1": 134, "mean_frequency_by_element_cm-1": {"K": 124, "Sc": 183, "Te": 103, "Se": 128}, "debye_temperature_of_the_mean_frequency_K": 258, "widest_gap_cm-1": 0, "zero_point_energy_meV_per_atom": 25.0, "vibrational_free_energy_meV_per_atom": {"50 K": 24, "100 K": 19, "200 K": -4, "298 K": -38, "600 K": -188, "1000 K": -445}, "vibrational_entropy_J_per_K_mol_atoms": {"50 K": 4.6, "100 K": 14.4, "200 K": 28.9, "298 K": 38.3, "600 K": 55.3, "1000 K": 68.0}, "isochoric_heat_capacity_J_per_K_mol_atoms": {"50 K": 9.5, "100 K": 18.2, "200 K": 22.9, "298 K": 24.0, "600 K": 24.7, "1000 K": 24.9}, "isochoric_specific_heat_at_298_K_J_per_g_K": 0.33, "mean_on_site_force_constant_N_per_m": {"K": 37, "Sc": 98, "Te": 91, "Se": 84}, "rms_displacement_along_one_axis_at_298_K_Å": {"K": 0.128, "Sc": 0.1, "Te": 0.096, "Se": 0.097}, "rms_displacement_along_one_axis_at_0_K_Å": {"K": 0.061, "Sc": 0.049, "Te": 0.039, "Se": 0.044}, "rms_displacement_by_axis_at_298_K_Å": {"K": {"c": 0.119, "perpendicular to c": 0.133}, "Sc": {"c": 0.105, "perpendicular to c": 0.098}, "Te": {"c": 0.095, "perpendicular to c": 0.097}, "Se": {"c": 0.099, "perpendicular to c": 0.096}}}, "ground_state": {"method": "r²SCAN+rVV10", "program": "dft", "energy_above_hull_meV_per_atom": 16, "magnetic_order": "none"}, "notes_on_the_results": {"notes": ["The zone's boundary is listed only where a wave doubles the cell. The softest mode there has 53% of its kinetic energy on Te, 28% on Se and 20% on Sc, and moves the atoms mostly perpendicular to c.", "The spectrum has no gap wider than 6 cm⁻¹."]}, "run_times": {"this_property": ["r²SCAN+rVV10 single point, 9 runs (4 atoms, 256 k-points): 13 to 38 s each on 4 vCPUs (Intel Xeon), summing to 4.0 min.", "r²SCAN+rVV10 single point, 48 runs: from 8 s (8 atoms, 128 k-points) to 51 s (16 atoms, 64 k-points) on 16 vCPUs, summing to 18 min.", "r²SCAN DFPT permittivity and Born charges with their ground state (4 atoms, 196 k-points, further k-points of its own for the field's response): 52 s on 4 vCPUs (Intel Xeon).", "phonopy, phonon spectrum and thermal properties from given force constants (4 atoms): 2 s on 4 vCPUs (AMD EPYC).", "phonopy, phonon density of states from given force constants (4 atoms): 2 s on 4 vCPUs (AMD EPYC).", "phonopy, phonon dispersion from given force constants (4 atoms): 2 s on 4 vCPUs (AMD EPYC).", "Together these used 5.1 vCPU-hours."]}}